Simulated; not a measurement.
{"formula": "Cs6Au2Br3Cl", "space_group": "C2/m", "property": "band gap", "method": {"name": "HSE06, without phonons or spin–orbit coupling, but for the values that name the coupling", "program": "dft", "known_error": "In our tests on 150 semiconductors to which it gave 1 to 4 eV, HSE06 missed the measured gap by 0.3 eV on average, and was up to about 1 eV too narrow in ionic ones."}, "notes": ["The change that spin–orbit coupling makes to the gap is from HSE06 made self-consistent with it.", "Coordinates of k are in the reciprocal axes of the conventional cell."], "structure": {"cell": {"a": 22.041, "b": 5.038, "c": 10.136, "beta": 103.49}, "sites": [["Cs", "4i", 0.1632, 0, 0.5842], ["Cs", "4i", 0.1668, 0, 0.0851], ["Cs", "4i", 0.4999, 0, 0.7411], ["Au", "4i", 0.3335, 0, 0.1648], ["Br", "2a", 0, 0, 0], ["Br", "4i", 0.332, 0, 0.6636], ["Cl", "2c", 0, 0, 0.5]], "relaxed_in": "r²SCAN+rVV10", "starting_structure": "a calculated one from the Alexandria database"}, "values": {"band_gap_eV": 3.77, "gap_type": "indirect", "valence_top_at": "zone-boundary point k = (0.5, 0.5, −0.5)", "conduction_bottom_at": "zone-boundary point k = (1, 0, −0.5)", "least_direct_gap_eV": 3.88, "least_direct_gap_at": "zone-boundary point k = (1, 0, −0.5)", "band_gap_with_spin_orbit_eV": 3.74, "least_direct_gap_with_spin_orbit_eV": 3.84}, "ground_state": {"method": "r²SCAN+rVV10", "program": "dft", "energy_above_hull_meV_per_atom": 67, "band_gap_eV": 3.47, "band_gap_with_spin_orbit_eV": 3.42, "magnetic_order": "none"}, "run_times": {"this_property": ["HSE06 single point with band energies, 2 runs (12 atoms, 10 k-points): 24 s (bands at 3 k-points) and 30 s (bands at 5 k-points) on 16 vCPUs (Intel Xeon).", "HSE06+SOC single point with band energies (12 atoms, 10 k-points, bands at 3 k-points): 78 s on 32 vCPUs (Intel Xeon).", "Together these used 56 vCPU-minutes."]}}